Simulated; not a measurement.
{"material": "LaZn₄ on 6H-SiC(000-1)", "family": "contacts to silicon carbide", "design": {"semiconductor": "6H-SiC", "face": "(000-1)", "contact": "LaZn4"}, "name": "LaZn₄ on 6H-SiC(000-1)", "semiconductor": "6H-SiC", "semiconductor_face": "(000-1)", "contact": "LaZn4", "contact_structure": "relaxed from COD 2018489", "contact_space_group": "Cmcm", "spin": "none, so any magnetic order is left out", "terminating_element": null, "segregated_element": null, "method": "Periodic cells of alternating semiconductor and contact, each with two interfaces and its own orientation of the contact, which takes the strain. The learned potential PET-MAD chose each cell's endings and arrangement. Our DFT code then relaxed all but the semiconductor's middle in r²SCAN (PAW, 480 eV). A barrier joins r²SCAN's Fermi level to the bulk's HSE06 band edges through the electrostatic potential in that middle, with spin–orbit coupling in the valence edge. It is the named face's, and the interface energy is the mean of that face's and the opposite one's. The interface energy is against the bulk semiconductor and the strained contact, whose strain energy is the learned potential's, at the chemical potentials given, which are in the middle of any range that is left free, and against the pure element for any added atoms. That with no reservoir has each cell at the potentials that favour it least, of those that the two crystals allow. A relaxation has settled once its forces are under 0.12 eV/Å and the next step promises under 0.03 eV, or once they are under 0.35 eV/Å and two steps have gained under 0.03 eV.", "check_against_measurements": {"summary": "This method failed its comparison with measurements on such contacts. Against 8 published barriers of cleanly laid or reacted contacts on bare 6H-SiC, it was 0.39 eV off (root mean square), and 0.18 eV too high on average. Seven more, on oxygen-covered 3C-SiC, were 0.71 eV too low. Over all 15, the difference between two contacts was 0.51 eV off, which is worse than the 0.41 eV of predicting none, and had the right sign in only 12 of 23 pairs that differ by 0.2 eV or more. Most compounds, and interface energies, are unchecked. The calculated gaps are 0.11 to 0.14 eV under the measured ones in Hara's thesis (Kyoto University). So these values are this method's, and aren't known to be a real contact's.", "properties": {}}, "notes": ["on this polar face the barrier is rough, as the potential's slope in the semiconductor's middle is followed in a straight line to the face", "every interface is clean and at 0 K; the search lets the outer 3 to 4 Å of each crystal mix, which for a reactive metal can take up most or all of the contact, as that may be only 11 Å thick", "the search is short and can miss the lowest arrangement, and the barriers have no image lowering or band bending", "the k-mesh is shifted to leave out the zone's centre, so states at a band's very edge aren't sampled; a negative barrier means that the Fermi level lies in the band, and its size is rough", "VASP supplied the band edges' small steps from the k-mesh to the true extrema, and the spin–orbit shift", "the search could add or remove outer atoms, so the element that meets the contact needn't be the one that usually ends this face"], "electron_barrier_eV": 1.75, "hole_barrier_eV": 1.16, "hse06_band_gap_eV": 2.91, "interface_energy_J_per_m2": 1.63, "interface_energy_with_no_reservoir_J_per_m2": 1.91, "values_are": "means over the cells", "cells_without_a_result": 0, "barrier_standard_error_eV": 0.29, "barrier_standard_error_is": "from these cells' scatter", "chemical_potentials_against_the_elements_eV": {"Si": -0.36, "C": -0.36, "La": -0.94, "Zn": -0.23}, "cells": [{"contact_face": "(001)", "contact_strains_percent": [4.3, -2.0], "area_angstrom2": 32.8, "formula": "C32La5Si33Zn18", "electron_barrier_eV": 2.04, "hole_barrier_eV": 0.87, "interface_energy_J_per_m2": 1.43, "rough_electron_barrier_at_the_opposite_face_eV": 1.1, "k_mesh": [6, 6, 1], "largest_force_eV_per_angstrom": 0.074, "relaxation_settled": true, "thickest_mixed_layer_angstrom": 0.2, "contact_atoms": 23, "contact_atoms_over_3.6_angstrom_from_the_semiconductors": 14, "structure_from_the_learned_potential": {"lattice_angstrom": [[6.153, 0.0, 0.0], [3.077, 5.329, 0.0], [0.164, -1.917, 34.473]], "species": ["Zn", "Zn", "Zn", "La", "Zn", "Zn", "Si", "Si", "Si", "Si", "C", "C", "C", "C", "Si", "Si", "Si", "Si", "C", "C", "C", "C", "Si", "Si", "Si", "Si", "C", "C", "C", "C", "Si", "Si", "Si", "Si", "C", "C", "C", "C", "Si", "Si", "Si", "Si", "C", "C", "C", "C", "Si", "Si", "Si", "Si", "C", "C", "C", "C", "Si", "Si", "Si", "Si", "C", "C", "C", "C", "Si", "Si", "Si", "Si", "C", "C", "C", "C", "Zn", "Si", "La", "Zn", "Zn", "La", "Zn", "Zn", "Zn", "Zn", "Zn", "La", "Zn", "Zn", "Zn", "Zn", "Zn", "La"], "cartesian_positions_angstrom": [[1.584, 0.789, -14.684], [4.217, 0.733, -14.514], [5.897, 1.834, -13.024], [3.157, 3.611, -13.0], [6.375, 4.279, -12.697], [1.856, 0.894, -12.239], [7.645, 4.453, -10.444], [6.149, 1.766, -10.413], [4.672, 4.465, -10.365], [3.079, 1.767, -10.358], [3.08, 3.576, -9.853], [4.612, 0.883, -9.765], [6.162, 3.531, -9.737], [1.533, 0.899, -9.697], [3.077, 3.562, -7.9], [4.615, 0.886, -7.874], [6.157, 3.548, -7.86], [1.538, 0.891, -7.837], [4.608, 2.666, -7.264], [9.226, 5.326, -7.252], [1.548, 2.673, -7.251], [6.156, 5.326, -7.247], [-0.001, -0.002, -5.35], [1.544, 2.669, -5.349], [6.156, 5.328, -5.349], [4.612, 2.666, -5.355], [4.616, 0.89, -4.723], [6.154, 3.551, -4.725], [1.539, 0.889, -4.725], [3.079, 3.554, -4.719], [4.615, 0.888, -2.831], [6.153, 3.553, -2.831], [1.538, 0.888, -2.831], [3.077, 3.553, -2.831], [3.077, 1.776, -2.204], [4.615, 4.441, -2.204], [6.153, 1.776, -2.204], [7.692, 4.441, -2.204], [3.077, 1.776, -0.317], [4.615, 4.441, -0.317], [6.153, 1.776, -0.317], [7.692, 4.441, -0.317], [0.0, 0.0, 0.307], [1.538, 2.664, 0.307], [6.153, 5.329, 0.307], [4.615, 2.664, 0.307], [0.0, 0.0, 2.2], [1.538, 2.664, 2.2], [6.153, 5.329, 2.2], [4.615, 2.664, 2.2], [3.077, 1.776, 2.831], [4.615, 4.441, 2.831], [6.153, 1.776, 2.831], [7.692, 4.441, 2.831], [3.077, 1.77, 4.733], [4.612, 4.437, 4.727], [6.153, 1.782, 4.718], [7.695, 4.437, 4.727], [4.627, 0.886, 5.337], [6.153, 3.556, 5.33], [1.526, 0.886, 5.336], [3.076, 3.543, 5.378], [4.617, 0.882, 7.237], [1.534, 0.882, 7.237], [6.153, 3.606, 7.236], [3.076, 3.54, 7.303], [3.076, 0.038, 7.825], [7.655, 2.655, 7.878], [4.652, 2.655, 7.879], [3.075, 5.312, 7.894], [6.154, 2.632, 9.572], [6.157, 0.051, 9.806], [3.078, 1.681, 9.815], [7.479, 4.253, 11.22], [4.828, 4.252, 11.221], [6.155, 1.457, 12.517], [3.068, 3.016, 12.74], [3.078, 0.453, 12.783], [4.792, 4.183, 14.156], [7.514, 4.194, 14.175], [6.152, 2.581, 15.598], [3.081, 1.665, 15.612], [6.164, 0.068, 15.589], [4.799, 4.185, 17.053], [7.516, 4.185, 17.034], [3.041, 2.982, 18.508], [3.11, 0.47, 18.469], [6.161, 1.383, 18.58]]}, "structure_relaxed_in_r2scan": {"lattice_angstrom": [[6.153, 0.0, 0.0], [3.077, 5.329, 0.0], [0.117, -1.908, 34.627]], "species": ["Zn", "Zn", "Zn", "La", "Zn", "Zn", "Si", "Si", "Si", "Si", "C", "C", "C", "C", "Si", "Si", "Si", "Si", "C", "C", "C", "C", "Si", "Si", "Si", "Si", "C", "C", "C", "C", "Si", "Si", "Si", "Si", "C", "C", "C", "C", "Si", "Si", "Si", "Si", "C", "C", "C", "C", "Si", "Si", "Si", "Si", "C", "C", "C", "C", "Si", "Si", "Si", "Si", "C", "C", "C", "C", "Si", "Si", "Si", "Si", "C", "C", "C", "C", "Zn", "Si", "La", "Zn", "Zn", "La", "Zn", "Zn", "Zn", "Zn", "Zn", "La", "Zn", "Zn", "Zn", "Zn", "Zn", "La"], "cartesian_positions_angstrom": [[1.58, 0.807, -14.688], [4.31, 0.75, -14.557], [5.94, 1.906, -12.976], [3.195, 3.616, -13.019], [6.424, 4.368, -12.786], [1.851, 0.884, -12.243], [7.623, 4.441, -10.461], [6.129, 1.756, -10.425], [4.676, 4.468, -10.367], [3.063, 1.754, -10.367], [3.075, 3.573, -9.872], [4.597, 0.869, -9.766], [6.153, 3.523, -9.726], [1.517, 0.896, -9.687], [3.074, 3.559, -7.9], [4.604, 0.878, -7.875], [6.152, 3.543, -7.856], [1.532, 0.888, -7.83], [4.603, 2.66, -7.259], [9.219, 5.322, -7.247], [1.546, 2.671, -7.246], [6.149, 5.321, -7.236], [-0.006, -0.006, -5.349], [1.542, 2.668, -5.348], [6.152, 5.326, -5.346], [4.607, 2.662, -5.355], [4.613, 0.887, -4.723], [6.15, 3.548, -4.725], [1.535, 0.887, -4.726], [3.076, 3.552, -4.718], [4.615, 0.888, -2.831], [6.153, 3.553, -2.831], [1.538, 0.888, -2.831], [3.077, 3.553, -2.831], [3.077, 1.776, -2.204], [4.615, 4.441, -2.204], [6.153, 1.776, -2.204], [7.692, 4.441, -2.204], [3.077, 1.776, -0.317], [4.615, 4.441, -0.317], [6.153, 1.776, -0.317], [7.692, 4.441, -0.317], [0.0, 0.0, 0.307], [1.538, 2.664, 0.307], [6.153, 5.329, 0.307], [4.615, 2.664, 0.307], [0.0, 0.0, 2.2], [1.538, 2.664, 2.2], [6.153, 5.329, 2.2], [4.615, 2.664, 2.2], [3.077, 1.776, 2.831], [4.615, 4.441, 2.831], [6.153, 1.776, 2.831], [7.692, 4.441, 2.831], [3.077, 1.772, 4.729], [4.612, 4.438, 4.722], [6.153, 1.783, 4.712], [7.695, 4.438, 4.722], [4.628, 0.887, 5.33], [6.153, 3.557, 5.324], [1.525, 0.887, 5.33], [3.077, 3.545, 5.372], [4.624, 0.88, 7.221], [1.529, 0.88, 7.221], [6.154, 3.602, 7.211], [3.077, 3.549, 7.289], [3.076, 0.031, 7.81], [7.652, 2.656, 7.882], [4.655, 2.656, 7.882], [3.076, 5.314, 7.887], [6.155, 2.694, 9.554], [6.152, 0.088, 9.8], [3.077, 1.68, 9.77], [7.478, 4.264, 11.226], [4.828, 4.263, 11.207], [6.15, 1.394, 12.515], [3.093, 2.995, 12.732], [3.068, 0.458, 12.8], [4.787, 4.204, 14.161], [7.537, 4.202, 14.146], [6.155, 2.661, 15.629], [3.087, 1.668, 15.666], [6.161, 0.097, 15.619], [4.774, 4.183, 17.152], [7.543, 4.172, 17.137], [3.058, 2.922, 18.594], [3.113, 0.429, 18.561], [6.16, 1.344, 18.66]]}}, {"contact_face": "(130)", "contact_strains_percent": [2.0, -0.5], "area_angstrom2": 65.6, "formula": "C64La11Si69Zn39", "electron_barrier_eV": 1.46, "hole_barrier_eV": 1.45, "interface_energy_J_per_m2": 1.83, "rough_electron_barrier_at_the_opposite_face_eV": 0.93, "k_mesh": [4, 4, 1], "largest_force_eV_per_angstrom": 0.034, "relaxation_settled": true, "thickest_mixed_layer_angstrom": 0.0, "contact_atoms": 50, "contact_atoms_over_3.6_angstrom_from_the_semiconductors": 34, "structure_from_the_learned_potential": {"lattice_angstrom": [[6.153, 0.0, 0.0], [0.0, 10.658, 0.0], [-1.547, -0.702, 36.344]], "species": ["Zn", "La", "Zn", "Zn", "Zn", "Zn", "La", "Zn", "Zn", "Zn", "La", "Zn", "Zn", "Zn", "Si", "Si", "Si", "Si", "Si", "Si", "Si", "C", "C", "C", "C", "C", "C", "C", "Si", "C", "Si", "Si", "Si", "Si", "Si", "Si", "Si", "Si", "C", "C", "C", "C", "C", "C", "C", "C", "Si", "Si", "Si", "Si", "Si", "Si", "Si", "Si", "C", "C", "C", "C", "C", "C", "C", "C", "Si", "Si", "Si", "Si", "Si", "Si", "Si", "Si", "C", "C", "C", "C", "C", "C", "C", "C", "Si", "Si", "Si", "Si", "Si", "Si", "Si", "Si", "C", "C", "C", "C", "C", "C", "C", "C", "Si", "Si", "Si", "Si", "Si", "Si", "Si", "Si", "C", "C", "C", "C", "C", "C", "C", "C", "Si", "Si", "Si", "Si", "Si", "Si", "Si", "Si", "C", "C", "C", "C", "C", "C", "C", "C", "Si", "Si", "Si", "Si", "Si", "Si", "Si", "Si", "C", "C", "C", "C", "C", "C", "C", "C", "Si", "Si", "Si", "Si", "Si", "La", "La", "Zn", "Zn", "Zn", "Zn", "Zn", "La", "Zn", "Zn", "Zn", "Zn", "Zn", "Zn", "La", "Zn", "Zn", "La", "Zn", "Zn", "Zn", "Zn", "Zn", "Zn", "La", "Zn", "Zn", "La", "Zn", "Zn", "Zn", "Zn", "Zn", "Zn", "La", "Zn"], "cartesian_positions_angstrom": [[3.087, 2.824, -15.038], [3.089, 6.273, -15.137], [4.848, 0.695, -15.15], [1.334, 0.69, -15.15], [3.091, 9.429, -14.826], [0.012, 5.497, -14.082], [0.007, 8.882, -13.179], [1.687, 3.807, -13.028], [4.473, 3.82, -13.023], [0.012, 1.785, -13.142], [3.095, 0.797, -12.694], [3.08, 8.367, -12.526], [1.621, 6.245, -12.326], [4.576, 6.263, -12.324], [-0.0, 1.776, -10.548], [1.543, 4.418, -10.427], [4.608, 4.418, -10.428], [1.585, 9.737, -10.446], [4.571, 9.736, -10.442], [-0.002, 7.091, -10.383], [3.076, 7.096, -10.281], [0.002, 8.892, -9.846], [6.153, 3.529, -9.812], [1.538, 0.889, -9.834], [4.614, 0.89, -9.835], [1.525, 6.201, -9.73], [4.626, 6.2, -9.729], [3.076, 3.642, -9.672], [3.074, 1.904, -10.194], [3.078, 8.868, -9.696], [0.0, 3.542, -7.903], [0.001, 8.883, -7.899], [1.534, 6.213, -7.838], [4.619, 6.212, -7.838], [3.077, 8.877, -7.834], [4.615, 0.89, -7.9], [1.538, 0.89, -7.9], [3.077, 3.584, -7.814], [1.534, 2.662, -7.262], [0.0, 10.657, -7.286], [4.62, 2.661, -7.262], [6.154, 5.312, -7.251], [1.526, 7.996, -7.251], [4.628, 7.996, -7.251], [3.077, 10.665, -7.268], [3.077, 5.35, -7.212], [6.154, 5.321, -5.346], [1.533, 7.996, -5.346], [0.001, 0.002, -5.364], [1.535, 2.662, -5.354], [3.078, 5.336, -5.326], [4.623, 7.996, -5.346], [3.078, 10.664, -5.358], [4.621, 2.662, -5.355], [4.621, 6.219, -4.718], [6.154, 8.888, -4.724], [4.617, 0.887, -4.73], [6.154, 3.549, -4.722], [1.534, 6.219, -4.718], [3.078, 8.884, -4.73], [1.538, 0.887, -4.73], [3.078, 3.55, -4.727], [4.615, 6.217, -2.831], [6.153, 8.882, -2.831], [4.615, 0.888, -2.831], [6.153, 3.553, -2.831], [1.538, 6.217, -2.831], [3.077, 8.882, -2.831], [1.538, 0.888, -2.831], [3.077, 3.553, -2.831], [3.077, 7.105, -2.204], [4.615, 9.77, -2.204], [3.077, 1.776, -2.204], [4.615, 4.441, -2.204], [6.153, 7.105, -2.204], [1.538, 9.77, -2.204], [6.153, 1.776, -2.204], [1.538, 4.441, -2.204], [3.077, 7.105, -0.317], [4.615, 9.77, -0.317], [3.077, 1.776, -0.317], [4.615, 4.441, -0.317], [6.153, 7.105, -0.317], [1.538, 9.77, -0.317], [6.153, 1.776, -0.317], [1.538, 4.441, -0.317], [6.153, 5.329, 0.307], [1.538, 7.993, 0.307], [0.0, 0.0, 0.307], [1.538, 2.664, 0.307], [3.077, 5.329, 0.307], [4.615, 7.993, 0.307], [3.077, 10.658, 0.307], [4.615, 2.664, 0.307], [6.153, 5.329, 2.2], [1.538, 7.993, 2.2], [0.0, 0.0, 2.2], [1.538, 2.664, 2.2], [3.077, 5.329, 2.2], [4.615, 7.993, 2.2], [3.077, 10.658, 2.2], [4.615, 2.664, 2.2], [3.077, 7.105, 2.831], [4.615, 9.77, 2.831], [3.077, 1.776, 2.831], [4.615, 4.441, 2.831], [6.153, 7.105, 2.831], [1.538, 9.77, 2.831], [6.153, 1.776, 2.831], [1.538, 4.441, 2.831], [3.064, 7.116, 4.718], [4.615, 9.756, 4.729], [3.077, 1.763, 4.724], [4.615, 4.438, 4.695], [6.166, 7.116, 4.718], [1.538, 9.774, 4.736], [6.153, 1.763, 4.724], [1.538, 4.436, 4.717], [4.615, 6.226, 5.275], [6.16, 8.881, 5.368], [4.615, 0.864, 5.372], [6.147, 3.553, 5.311], [1.539, 6.205, 5.405], [3.069, 8.881, 5.367], [1.538, 0.888, 5.376], [3.083, 3.552, 5.311], [4.614, 6.33, 7.113], [0.009, 3.523, 7.187], [3.065, 3.523, 7.188], [4.615, 0.849, 7.274], [3.107, 8.864, 7.28], [6.121, 8.864, 7.281], [1.537, 0.956, 7.297], [1.538, 6.224, 7.328], [4.614, 2.63, 7.77], [1.537, 2.727, 7.831], [6.057, 5.309, 7.853], [3.174, 5.308, 7.855], [4.614, 7.994, 7.884], [1.538, 8.004, 7.896], [0.017, -0.002, 7.915], [3.058, -0.002, 7.915], [4.614, 5.232, 9.26], [4.62, 2.827, 9.626], [2.841, 10.444, 9.78], [0.241, 10.445, 9.782], [1.542, 8.33, 9.776], [1.539, 4.405, 9.916], [4.615, 7.834, 10.798], [0.071, 2.053, 11.259], [3.017, 2.054, 11.263], [4.62, 0.166, 11.618], [4.621, 4.451, 11.545], [1.535, 7.174, 11.86], [1.545, 10.347, 12.625], [0.285, 5.252, 12.872], [2.8, 5.259, 12.867], [1.544, 2.995, 13.062], [4.618, 9.566, 13.753], [2.963, 7.648, 13.964], [6.273, 7.649, 13.967], [4.622, 2.405, 14.171], [4.619, 5.754, 14.498], [1.542, 1.803, 15.226], [1.545, 5.117, 15.727], [0.099, 10.399, 15.503], [2.989, 10.399, 15.505], [1.544, 8.39, 15.99], [4.617, 4.512, 16.629], [3.028, 2.622, 17.11], [6.211, 2.626, 17.108], [4.622, 7.862, 16.912], [4.621, 0.7, 17.134], [1.538, 7.298, 18.236], [1.542, 10.654, 18.484], [0.011, 5.203, 18.466], [3.074, 5.206, 18.469], [1.542, 3.218, 19.062], [4.616, 10.128, 19.153], [3.287, 8.149, 19.895], [5.947, 8.152, 19.9], [4.621, 2.683, 20.072], [4.62, 6.086, 20.225]]}, "structure_relaxed_in_r2scan": {"lattice_angstrom": [[6.153, 0.0, 0.0], [0.0, 10.658, 0.0], [-1.545, -0.797, 36.526]], "species": ["Zn", "La", "Zn", "Zn", "Zn", "Zn", "La", "Zn", "Zn", "Zn", "La", "Zn", "Zn", "Zn", "Si", "Si", "Si", "Si", "Si", "Si", "Si", "C", "C", "C", "C", "C", "C", "C", "Si", "C", "Si", "Si", "Si", "Si", "Si", "Si", "Si", "Si", "C", "C", "C", "C", "C", "C", "C", "C", "Si", "Si", "Si", "Si", "Si", "Si", "Si", "Si", "C", "C", "C", "C", "C", "C", "C", "C", "Si", "Si", "Si", "Si", "Si", "Si", "Si", "Si", "C", "C", "C", "C", "C", "C", "C", "C", "Si", "Si", "Si", "Si", "Si", "Si", "Si", "Si", "C", "C", "C", "C", "C", "C", "C", "C", "Si", "Si", "Si", "Si", "Si", "Si", "Si", "Si", "C", "C", "C", "C", "C", "C", "C", "C", "Si", "Si", "Si", "Si", "Si", "Si", "Si", "Si", "C", "C", "C", "C", "C", "C", "C", "C", "Si", "Si", "Si", "Si", "Si", "Si", "Si", "Si", "C", "C", "C", "C", "C", "C", "C", "C", "Si", "Si", "Si", "Si", "Si", "La", "La", "Zn", "Zn", "Zn", "Zn", "Zn", "La", "Zn", "Zn", "Zn", "Zn", "Zn", "Zn", "La", "Zn", "Zn", "La", "Zn", "Zn", "Zn", "Zn", "Zn", "Zn", "La", "Zn", "Zn", "La", "Zn", "Zn", "Zn", "Zn", "Zn", "Zn", "La", "Zn"], "cartesian_positions_angstrom": [[3.087, 2.834, -15.097], [3.087, 6.328, -15.249], [4.815, 0.669, -15.189], [1.358, 0.671, -15.191], [3.086, 9.418, -14.796], [0.012, 5.53, -14.097], [0.008, 8.838, -13.328], [1.686, 3.801, -13.035], [4.481, 3.806, -13.035], [0.007, 1.74, -13.126], [3.088, 0.778, -12.693], [3.086, 8.323, -12.546], [1.614, 6.242, -12.342], [4.564, 6.246, -12.342], [0.0, 1.774, -10.558], [1.541, 4.415, -10.448], [4.614, 4.415, -10.448], [1.574, 9.725, -10.471], [4.581, 9.724, -10.47], [0.0, 7.099, -10.401], [3.077, 7.1, -10.286], [0.001, 8.884, -9.811], [6.154, 3.532, -9.815], [1.543, 0.884, -9.832], [4.61, 0.884, -9.833], [1.527, 6.196, -9.731], [4.627, 6.196, -9.731], [3.078, 3.639, -9.69], [3.076, 1.902, -10.212], [3.077, 8.867, -9.694], [0.0, 3.54, -7.91], [0.0, 8.879, -7.896], [1.532, 6.208, -7.842], [4.622, 6.208, -7.842], [3.077, 8.876, -7.838], [4.615, 0.882, -7.908], [1.539, 0.882, -7.907], [3.077, 3.583, -7.827], [1.536, 2.658, -7.262], [0.0, 10.656, -7.278], [4.618, 2.657, -7.262], [6.154, 5.308, -7.242], [1.529, 7.989, -7.241], [4.625, 7.989, -7.241], [3.077, 10.661, -7.26], [3.077, 5.344, -7.21], [6.154, 5.319, -5.346], [1.533, 7.993, -5.347], [0.0, -0.0, -5.365], [1.535, 2.659, -5.36], [3.077, 5.334, -5.33], [4.621, 7.993, -5.347], [3.077, 10.662, -5.358], [4.619, 2.659, -5.36], [4.619, 6.217, -4.715], [6.153, 8.886, -4.722], [4.617, 0.886, -4.727], [6.153, 3.547, -4.722], [1.534, 6.218, -4.715], [3.077, 8.883, -4.726], [1.537, 0.887, -4.727], [3.077, 3.549, -4.726], [4.615, 6.217, -2.831], [6.153, 8.882, -2.831], [4.615, 0.888, -2.831], [6.153, 3.553, -2.831], [1.538, 6.217, -2.831], [3.077, 8.882, -2.831], [1.538, 0.888, -2.831], [3.077, 3.553, -2.831], [3.077, 7.105, -2.204], [4.615, 9.77, -2.204], [3.077, 1.776, -2.204], [4.615, 4.441, -2.204], [6.153, 7.105, -2.204], [1.538, 9.77, -2.204], [6.153, 1.776, -2.204], [1.538, 4.441, -2.204], [3.077, 7.105, -0.317], [4.615, 9.77, -0.317], [3.077, 1.776, -0.317], [4.615, 4.441, -0.317], [6.153, 7.105, -0.317], [1.538, 9.77, -0.317], [6.153, 1.776, -0.317], [1.538, 4.441, -0.317], [6.153, 5.329, 0.307], [1.538, 7.993, 0.307], [0.0, 0.0, 0.307], [1.538, 2.664, 0.307], [3.077, 5.329, 0.307], [4.615, 7.993, 0.307], [3.077, 10.658, 0.307], [4.615, 2.664, 0.307], [6.153, 5.329, 2.2], [1.538, 7.993, 2.2], [0.0, 0.0, 2.2], [1.538, 2.664, 2.2], [3.077, 5.329, 2.2], [4.615, 7.993, 2.2], [3.077, 10.658, 2.2], [4.615, 2.664, 2.2], [3.077, 7.105, 2.831], [4.615, 9.77, 2.831], [3.077, 1.776, 2.831], [4.615, 4.441, 2.831], [6.153, 7.105, 2.831], [1.538, 9.77, 2.831], [6.153, 1.776, 2.831], [1.538, 4.441, 2.831], [3.067, 7.119, 4.721], [4.615, 9.762, 4.727], [3.077, 1.768, 4.724], [4.615, 4.441, 4.696], [6.163, 7.119, 4.721], [1.538, 9.778, 4.736], [6.153, 1.768, 4.724], [1.539, 4.44, 4.715], [4.615, 6.225, 5.288], [6.159, 8.886, 5.362], [4.615, 0.868, 5.366], [6.147, 3.556, 5.303], [1.539, 6.21, 5.4], [3.071, 8.886, 5.362], [1.539, 0.892, 5.371], [3.083, 3.557, 5.303], [4.615, 6.33, 7.129], [0.01, 3.525, 7.175], [3.068, 3.525, 7.175], [4.615, 0.859, 7.271], [3.109, 8.873, 7.273], [6.122, 8.873, 7.273], [1.539, 0.964, 7.289], [1.539, 6.244, 7.323], [4.616, 2.637, 7.753], [1.539, 2.734, 7.836], [6.066, 5.309, 7.868], [3.166, 5.308, 7.868], [4.616, 8.0, 7.886], [1.539, 8.018, 7.895], [0.02, 0.005, 7.91], [3.058, 0.004, 7.91], [4.616, 5.231, 9.271], [4.617, 2.854, 9.609], [2.855, 10.444, 9.777], [0.224, 10.444, 9.776], [1.539, 8.337, 9.781], [1.539, 4.411, 9.908], [4.616, 7.792, 10.809], [0.008, 2.055, 11.263], [3.073, 2.056, 11.263], [4.616, 0.107, 11.602], [4.616, 4.478, 11.568], [1.54, 7.166, 11.875], [1.54, 10.385, 12.686], [0.297, 5.247, 12.89], [2.783, 5.248, 12.89], [1.54, 2.993, 13.047], [4.617, 9.552, 13.775], [2.924, 7.675, 13.99], [6.31, 7.675, 13.99], [4.617, 2.41, 14.193], [4.617, 5.799, 14.437], [1.541, 1.813, 15.296], [1.541, 5.12, 15.776], [0.082, 10.403, 15.581], [2.999, 10.403, 15.581], [1.541, 8.395, 16.033], [4.618, 4.515, 16.616], [3.043, 2.63, 17.185], [6.192, 2.63, 17.185], [4.618, 7.819, 16.981], [4.618, 0.686, 17.241], [1.541, 7.209, 18.33], [1.541, 10.65, 18.538], [-0.061, 5.104, 18.539], [3.143, 5.105, 18.539], [1.542, 3.21, 19.141], [4.618, 10.088, 19.285], [3.253, 8.143, 20.018], [5.982, 8.143, 20.018], [4.617, 2.568, 20.252], [4.619, 6.065, 20.335]]}}], "notes_on_the_results": {"notes": ["the search could add or remove atoms at the chemical potentials given, as if from a reservoir, and the interface energy includes what that gained; had the two crystals been their only source, with pure elements left over, the same cells would give 1.91 J/m², or less if those elements reacted in turn"]}, "run_times": ["structure search with the learned potential PET-MAD, 2 runs (88 to 183 atoms): 697 to 970 s each on 16 vCPUs (AMD EPYC).", "r²SCAN relaxation in our DFT code, 2 runs (88 to 183 atoms): 131 to 157 s each on 16 vCPUs (Intel Xeon).", "r²SCAN single point in our DFT code (88 atoms): 359 s on 16 vCPUs (Intel Xeon).", "r²SCAN single point in our DFT code (183 atoms): 174 s on 16 vCPUs (Intel Xeon)."]}